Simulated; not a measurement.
{"formula": "ZnSe", "space_group": "F-43m", "property": "a dopant's or impurity's charge states, levels and formation energy", "of": {"defect": "Ca on Zn's site"}, "series": ["Guests on Zn's site in ZnSe (F-43m)", "Ca on Zn's site in different crystals"], "results": {"r²SCAN": {"method": {"name": "r²SCAN supercell at one k-point, searched from several starting structures in PBEsol, corrected for its size, and set against HSE06's band edges, with the energies of the states that are stable or nearly so from a larger supercell of 128 atoms", "program": "VASP 6.6.1 for the supercells and the alignment of the band edges, and our DFT code for the host's permittivities, gap in HSE06 and competing phases, with our own scripts for the search, the relaxations and the size correction", "known_error": "As it's run here, against 16 measured levels of s and p elements on a site (12 in Si or Ge), this method was 0.09 eV off on average, or 7% of the gap (34% at worst), where guessing mid-gap is 31% off. That passed our mark. It gave no value for 2 more. The tests of the method as it's run here weren't blind: the calculation, and our rules for which values count, were refined after results on those cases had been seen, though nothing was fitted to them. Formation energies were checked only for 8 interstitial 3d metals in Si, and were 0.43 eV (16%) from measured ones on average, and mostly too low.", "formation_energies": "They are VASP's, all lowered by 0.02 eV, which is our DFT code's difference from it on single points at a charge of 0, each with its own elements. That is because VASP's PAW files here are lighter."}, "values": {"host_band_gap_in_HSE06_eV": 2.42, "stable_charges": [0], "transition_levels": [], "formation_energy_with_fermi_level_at_valence_band_top_eV": {"0": 1.31}, "formation_energy_with_fermi_level_in_mid_gap_eV": 1.31, "growth_for_these_energies": {"favours_the_defect": "most", "chemical_potentials_from_elements_at_0_K_eV": {"Ca": -2.92, "Zn": 0.0}, "in_equilibrium_with": ["solid CaSe from the Materials Project"]}}, "bader_charges": {"method": "Bader's partition of r²SCAN's density in our DFT code, on VASP's structures and spins, in units of e. They are usually much smaller than formal charges.", "by_the_cell's_charge": {"0": {"guest": 1.46, "atom_that_it_replaces": 0.84, "nearest_neighbours": [{"element": "Se", "count": 4, "mean_charge": -0.99, "in_the_perfect_crystal": -0.84}]}}}, "second_code": {"method": "Our DFT code repeated the stable states in r²SCAN as single points on VASP's structures and spins, with its own PAW files and its own energies of the elements. It then searched each for a lower electronic state, with the spin free and the atoms held. The structures, the band edges, any change in a larger supercell and any hydrogen-like estimate are taken from the first calculation, so those aren't checked.", "formation_energy_from_the_elements_in_mid_gap": {"VASP_eV": -1.6, "dft_eV": -1.61, "difference_as_percent": -1.1}, "search_by_charge": {"0": "It found no state more than 0.05 eV lower."}}}, "HSE06": {"method": {"name": "HSE06 supercell at one k-point, with the atoms relaxed from where r²SCAN left them after a search in PBEsol, and corrected for its size, with r²SCAN's changes of energy in a larger supercell of 128 atoms", "program": "Our DFT code, after the semilocal runs in VASP 6.6.1, with our own scripts for the search, the relaxations and the size correction", "known_error": "As it's run here, against 18 measured levels of s and p elements on a site (13 in Si or Ge), this method was 0.08 eV off on average, or 9% of the gap (36% at worst), and mostly too high, where guessing mid-gap is 32% off. That passed our mark. The tests of the method as it's run here weren't blind: the calculation, and our rules for which values count, were refined after results on those cases had been seen, though nothing was fitted to them."}, "values": {"host_band_gap_eV": 2.42, "stable_charges": [0], "transition_levels": []}}, "DD-RSH-CAM": {"method": {"name": "DD-RSH-CAM supercell at one k-point, with the atoms relaxed from where r²SCAN left them after a search in PBEsol, and corrected for its size, with r²SCAN's changes of energy in a larger supercell of 128 atoms", "program": "Our DFT code, after the semilocal runs in VASP 6.6.1, with our own scripts for the search, the relaxations and the size correction", "known_error": "As it's run here, against 16 measured levels of s and p elements on a site (13 in Si or Ge), this method was 0.10 eV off on average, or 10% of the gap (42% at worst), and mostly too high, where guessing mid-gap is 31% off. That passed our mark. It gave no value for 2 more. The tests of the method as it's run here weren't blind: the calculation, and our rules for which values count, were refined after results on those cases had been seen, though nothing was fitted to them."}, "values": {"host_band_gap_eV": 3.08, "stable_charges": [0], "transition_levels": []}}}, "agreement": "The functionals r²SCAN, HSE06 and DD-RSH-CAM agree that this defect stays neutral, with no donor or acceptor level. These results aren't independent: the hybrids start from r²SCAN's structures and spins, or from each other's, and try no other charge, and r²SCAN takes HSE06's band edges.", "formation_energy_from_the_elements_in_mid_gap": {"about": "The guest comes from its element at 0 K, and any atom that it replaces returns to its own, so no compound limits their chemical potentials. The Fermi level is in the middle of HSE06's gap, and each method has its own lowest charge there. The elements have r²SCAN's structures and magnetic orders in each method, but for weak moments and moves worth under 0.05 eV, and any change that r²SCAN found in a larger supercell is added in each. Unless it's noted otherwise, the r²SCAN and rev-vdW-DF2 values are VASP's, shifted by our DFT code's difference from it on single points in r²SCAN. The HSE06 value comes from the same code and supercells as its levels, with no dispersion forces. The rev-vdW-DF2 value comes from single points in VASP on r²SCAN's structures and spins, at each charge within 0.5 eV of the lowest in r²SCAN. HSE06's and rev-vdW-DF2's formation energies haven't been checked against measurements.", "r²SCAN": {"program": "VASP, shifted towards our DFT code", "charge": 0, "energy_eV": -1.61}, "HSE06": {"program": "our DFT code", "charge": 0, "energy_eV": -1.33, "by_charge_with_fermi_level_at_valence_band_top_eV": {"0": -1.33}}, "rev-vdW-DF2": {"program": "VASP, shifted towards our DFT code", "charge": 0, "energy_eV": -1.45}, "agreement": {"on_the_sign": "they agree", "spread_eV": 0.28, "spread_as_percent_of_the_mean_size": 19}}, "explaining_quantities": {"about": "These are for the first supercell, and the charges that came out stable, except those whose energy is only an estimate. Each functional relaxes from the last one's structure, and stops once it's predicted to gain under 8 meV more (16 in r²SCAN, after its first step), so distances may be a few hundredths of an Å off its own minimum, or still the last one's. One k-point can split bonds that should be equal, by as much as 6% for a soft centre in a narrow gap, and so a splitting of that size doesn't show a real distortion. A guest's move off its site may be false too. Orbitals are Kohn–Sham ones at the supercell's one k-point, which misses the band edges, and count from that functional's own valence-band top with no correction for the cell's charge, so they aren't transition levels. The nearest atoms needn't all be bonded.", "host_band_edges_on_r²SCAN's_structure_with_the_mean_potentials_aligned": {"r²SCAN": {"valence_band_top_eV": 0.0, "conduction_band_bottom_eV": 1.86}, "HSE06": {"valence_band_top_eV": -0.34, "conduction_band_bottom_eV": 2.08}}, "host_static_permittivity_in_r²SCAN_principal_values": [9.5, 9.5, 9.5], "r²SCAN": {"moments_and_shares": "within VASP's atomic spheres", "nearest_atoms_of_the_replaced_atom_Å": {"Se": [2.45, 2.45, 2.46, 2.46]}, "by_charge": {"0": {"no_atom_moved_in_this_functional": true, "nearest_atoms_Å": {"Se": [2.7, 2.7, 2.72, 2.73]}, "guest_off_its_site_Å": 0.07, "largest_move_of_a_host_atom_Å": 0.29, "the_cell's_moment_μB": 0, "highest_filled_orbital": {"eV": -0.09, "percent_on_the_guest": 1}, "lowest_empty_orbital": {"eV": 2.93, "percent_on_the_guest": 0}}}}, "HSE06": {"moments_and_shares": "Hirshfeld's and Voronoi's, in our DFT code", "nearest_atoms_of_the_replaced_atom_Å": {"Se": [2.45, 2.45, 2.46, 2.46]}, "by_charge": {"0": {"no_atom_moved_in_this_functional": true, "nearest_atoms_Å": {"Se": [2.7, 2.7, 2.72, 2.73]}, "guest_off_its_site_Å": 0.07, "largest_move_of_a_host_atom_Å": 0.29, "the_cell's_moment_μB": 0, "highest_filled_orbital": {"eV": -0.13, "percent_on_the_guest": 1}, "lowest_empty_orbital": {"eV": 3.55, "percent_on_the_guest": 1}}}}, "DD-RSH-CAM": {"moments_and_shares": "Hirshfeld's and Voronoi's, in our DFT code", "nearest_atoms_of_the_replaced_atom_Å": {"Se": [2.45, 2.45, 2.46, 2.46]}, "by_charge": {"0": {"nearest_atoms_Å": {"Se": [2.69, 2.69, 2.71, 2.71]}, "guest_off_its_site_Å": 0.07, "largest_move_of_a_host_atom_Å": 0.27, "the_cell's_moment_μB": 0, "highest_filled_orbital": {"eV": -0.13, "percent_on_the_guest": 1}, "lowest_empty_orbital": {"eV": 4.2, "percent_on_the_guest": 1}}}}}, "structure": {"host": {"relaxed_in": "r²SCAN", "relaxed_by": "our DFT code", "cell": {"a": 5.667}, "sites": [["Zn", "4a", 0, 0, 0], ["Se", "4c", 0.25, 0.25, 0.25]], "starting_structure": "a measured one from the Crystallography Open Database"}, "defect_in_r²SCAN": {"supercell_vectors_Å": [[-8.5, 0.0, 8.5], [0.0, 8.5, 8.5], [-8.5, 8.5, 0.0]], "the_16_nearest_atoms_from_the_guest_by_charge_Å": {"0": [["Se", -1.59, -1.52, 1.57], ["Se", 1.58, -1.51, -1.59], ["Se", 1.55, 1.63, 1.54], ["Se", -1.55, 1.62, -1.55], ["Zn", 0.0, -2.81, 2.86], ["Zn", 2.87, -2.81, -0.01], ["Zn", -2.88, -2.81, -0.02], ["Zn", -0.01, -2.8, -2.89], ["Zn", 2.86, 0.07, 2.85], ["Zn", -2.87, 0.07, -2.87], ["Zn", -2.88, 0.08, 2.86], ["Zn", 2.87, 0.08, -2.89], ["Zn", -0.02, 2.93, 2.85], ["Zn", 2.86, 2.93, -0.03], ["Zn", 0.0, 2.93, -2.87], ["Zn", -2.87, 2.93, 0.0]]}}}, "notes": {"on all the methods": ["Charges from +2 to −2 were calculated, in a supercell of 54 atoms whose images lie 12.0 Å apart. There, at one mean-value k-point, away from Γ, VASP relaxed 21 defect structures with PBEsol, and then, with r²SCAN, the best at each charge that the defect held. A relaxation stops, often at its first step in the second functional, once it is predicted to gain under 4 meV more in the first or 8 meV in the second (16 after its first step), and that gain is counted. One that runs out of steps may have up to 50 meV left. The size correction (after Kumagai and Oba) uses a static permittivity of 9.5. Of the structures in PBEsol, 4 began from random distortions, at a charge of 0. Where PBEsol left other forms near the best there, the lowest few were relaxed in r²SCAN too. Last, one in PBEsol began from the best structure of a nearby charge. That stage found no clearly lower state that is counted.", "An electron that might trap itself beside it wasn't sought.", "Only the nearest neighbours are listed, so longer bonds may be left out.", "Every value leaves out spin–orbit coupling, which in r²SCAN narrows the host's gap by 0.12 eV (7%).", "The host was relaxed with its symmetry kept. On a coarser k-mesh that both codes took, VASP's gap with the supercell's PAW files differs from our DFT code's in HSE06 by −0.020 eV (−0.8%), and in DD-RSH-CAM by −0.033 eV (−1.1%).", "DD-RSH-CAM's share of exact exchange comes from the electronic permittivity in r²SCAN, and wasn't made self-consistent. Fitted to the screening in the random-phase approximation on r²SCAN's bands, its inverse range is 1.23 Å⁻¹.", "The search can still miss a lower structure. In 91 settled defects of a random sample, twelve further random starting structures at each charge that they held lowered the least energy at some Fermi level by over 0.1 eV in 11, in r²SCAN's first supercell. The median of those falls was 0.4 eV (17% of the gap), and the largest 1.9 eV. Counting unstable charges too, 27 of 424 states fell by over 0.1 eV. This record's values include no such further random structures.", "To scale any error here, 0.1 eV is 4.1% of this crystal's gap in HSE06. The tests and other runs of ours that the methods' notes cite mostly used earlier builds of the programs."], "on r²SCAN": ["Aligned by the mean electrostatic potential, HSE06's valence-band top lies 0.34 eV below r²SCAN's, and its conduction-band bottom 0.22 eV above r²SCAN's, whose gap is 1.86 eV with the supercell's settings. Unless it is said below, a deep level stays put while those edges move, so its depth changes by that edge's shift.", "With r²SCAN, VASP also relaxed the states that are stable or nearly so in a larger supercell, of 128 atoms whose images lie 16.0 Å apart, and corrected them likewise. That changed their energies by −0.10 eV at 0. The results include those changes, while the structures are the first cell's. Any other charge takes the change of the nearest one that was repeated. Counting from the valence-band top, the first cell alone gave no level in the gap.", "The defect is neutral at every Fermi level, with no level in the gap.", "At a charge of 0, it has 4 Se at 2.70 to 2.73 Å, where Zn had 4 Se at 2.45 Å.", "With the Fermi level at the valence-band top, the formation energy is 2.56 eV at a charge of +2. By these runs that charge is never stable, and in a larger cell the defect may not keep it.", "HSE06 often makes so wide a gap too narrow, by a few tenths of an eV or, in the widest, by over 2 eV, so levels may lie further from one edge or both than is given, and one just inside the true gap may be missed. The edges' error also passes into the formation energies of charged states, and of those with a shallow or localised carrier.", "The chemical potentials rest on energies at 0 K in r²SCAN, by our DFT code, of the elements, the host and any competing phases, each relaxed within its symmetry and searched for lower magnetic states in small cells. Those phases were picked from lists of known and predicted crystals by earlier calculations and learned potentials' estimates, so one may have been missed. Unmeasured cells that seem to be only the host with a little of the guest weren't counted.", "The formation energy depends only on the difference between the two chemical potentials, and other pairs may give the same."], "on HSE06": ["Our DFT code then relaxed the perfect cell and two of the defect's structures in HSE06, on the same lattice. The perfect cell's atoms hardly moved. The valence-band top is the perfect cell's highest level, moved by HSE06's step from its k-point to the true top, and the gap of 2.4 eV is HSE06's by our DFT code.", "At each structure's end our DFT code searched for a lower electronic state, with the net spin free. The atoms were held in that search, so it can miss a state that is lower only once they have moved. For the states that count it found none more than 0.03 eV lower.", "With r²SCAN, VASP also relaxed the states that are stable or nearly so in a larger supercell, of 128 atoms whose images lie 16.0 Å apart, and corrected them likewise. That changed their energies by −0.10 eV at 0. HSE06 wasn't run in that cell, and its energies at those charges are given the same changes. Any other charge takes the change of the nearest one that was repeated.", "The defect is neutral at every Fermi level, with no level found in the gap. No positive state was found to be stable in the gap. No negative state was found to be stable in the gap.", "Counting from the valence-band top, the study from r²SCAN's energies, in the same gap, has no level in the gap.", "At a charge of 0, it has 4 Se at 2.70 to 2.73 Å, where Zn had 4 Se at 2.45 Å.", "The defect's own relaxation in HSE06 gained 0.02 eV at +2 and 0.00 eV at 0.", "HSE06 often makes so wide a gap too narrow, by a few tenths of an eV or, in the widest, by over 2 eV, so levels may lie further from one edge or both than is given, and one just inside the true gap may be missed."], "on DD-RSH-CAM": ["Our DFT code then relaxed the perfect cell and two of the defect's structures in DD-RSH-CAM, on the same lattice. The perfect cell's atoms hardly moved. The valence-band top is the perfect cell's highest level, moved by DD-RSH-CAM's step from its k-point to the true top, and the gap of 3.1 eV is DD-RSH-CAM's by our DFT code. DD-RSH-CAM's share of exact exchange falls from 100% at short range to 16% at long range, which is the inverse of the crystal's electronic permittivity, and is half way between at 0.4 Å.", "At each structure's end our DFT code searched for a lower electronic state, with the net spin free. The atoms were held in that search, so it can miss a state that is lower only once they have moved. For the states that count it found none more than 0.03 eV lower.", "With r²SCAN, VASP also relaxed the states that are stable or nearly so in a larger supercell, of 128 atoms whose images lie 16.0 Å apart, and corrected them likewise. That changed their energies by −0.10 eV at 0. DD-RSH-CAM wasn't run in that cell, and its energies at those charges are given the same changes. Any other charge takes the change of the nearest one that was repeated.", "The defect is neutral at every Fermi level, with no level found in the gap. No positive state was found to be stable in the gap (though the crossing (+2/0) lies only 0.29 eV inside the valence band). No negative state was found to be stable in the gap.", "Counting from the valence-band top, the study from r²SCAN's energies, in HSE06's gap of 2.4 eV, has no level in the gap.", "At a charge of 0, it has 4 Se at 2.70 Å, where Zn had 4 Se at 2.45 Å.", "At a charge of +2 it can rearrange, but the best such structure that was found misses being stable by 0.58 eV where it comes nearest: it has 4 Se at 2.66 to 2.84 Å, where Zn had 4 Se at 2.45 Å, and lies 1.0 Å off the site, and 4 Se atoms have moved 0.6 to 0.8 Å off their sites, and two Se have formed a bond of 2.38 Å.", "The defect's own relaxation in DD-RSH-CAM gained 0.05 eV at +2 and 0.01 eV at 0."]}, "run_times": ["HSE06 single point, with a search for lower states, in our DFT code (54 atoms): 165 s on 8 vCPUs (AMD EPYC).", "HSE06 relaxation, with a search for lower states, in our DFT code, 3 runs (54 atoms): 67 to 370 s each on 8 vCPUs (AMD EPYC, Intel Xeon).", "HSE06 band edges of the host in our DFT code (2 atoms): 4 s on 16 vCPUs (AMD EPYC).", "DD-RSH-CAM single point, with a search for lower states, in our DFT code (54 atoms): 207 s on 8 vCPUs (AMD EPYC).", "DD-RSH-CAM relaxation, with a search for lower states, in our DFT code, 3 runs (54 atoms): 143 to 573 s each on 8 vCPUs (AMD EPYC, Intel Xeon).", "DD-RSH-CAM band edges of the host in our DFT code (2 atoms): 8 s on 16 vCPUs (AMD EPYC).", "HSE06 single point of a reference in our DFT code, 2 runs (1 to 2 atoms): 12 to 15 s each on 8 vCPUs (AMD EPYC).", "r²SCAN single point, with a search for lower states, in our DFT code, 2 runs (54 atoms): 35 to 65 s each on 8 vCPUs (AMD EPYC, Intel Xeon).", "r²SCAN single point of a reference in our DFT code, 2 runs (1 to 2 atoms): 4 s each on 8 vCPUs (AMD EPYC)."]}